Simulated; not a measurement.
{"formula": "WRu3Si2", "space_group": "P4/mmm", "property": "relaxed structure and formation energy", "method": {"name": "r²SCAN", "program": "dft", "known_error": "On alloys and other crystals with few anions or none in our tests, it missed measured formation enthalpies by 0.05 eV per atom and volumes by 1.5% on average. Its competing phases and elements may have used any of our builds. Put on one zero, their energies agreed within 0.13 meV per atom in nine of ten, but about one magnetic run in fifty ended in another state."}, "notes": ["A learned potential took the relaxation's first steps, and DFT finished it. No distortion of lower symmetry was looked for, except any that an order of spins or orbitals brings, so the crystal may be unstable against one.", "The values with spin–orbit coupling rest on a further run, with no atom moved. All the others leave it out.", "The hull is built from a list of measured and predicted phases of these elements, in the same method. Most of those were relaxed by a learned potential and then loosely by DFT, which in a few left the potential's cell as it was.", "In our tests the cohesive energies of 22 transition metals missed by 0.4 eV per atom on average, and a compound carries its elements' errors in proportion.", "The states at the Fermi level are averaged over about 0.1 eV.", "A label such as Ru1 counts that element's sites, in the structure's order.", "The formation energy is relative to bcc W, hcp Ru and diamond Si.", "Our list of phases has no other structure of this formula, so none was compared."], "values": {"formation_energy_eV_per_atom": -0.468, "energy_above_hull_meV_per_atom": 0, "cohesive_energy_eV_per_atom": 6.5, "band_gap_eV": 0.0, "states_at_fermi_level_per_eV_per_atom": 0.35, "unenhanced_sommerfeld_coefficient_mJ_per_K2_per_mol_of_atoms": 0.82, "density_g_per_cm3": 11.5, "volume_Å3_per_atom": 13.08, "magnetic_order": "none", "formation_energy_with_spin_orbit_eV_per_atom": -0.462, "band_gap_with_spin_orbit_eV": 0.0, "states_at_fermi_level_with_spin_orbit_per_eV_per_atom": 0.35, "dimensions_of_bonding": 3, "is_polar": false, "nearest_neighbours_Å": {"Ru–Si": 2.46, "W–Ru": 2.76}, "neighbours": {"W": "8 Ru at 2.76 Å and 4 W at 2.87 Å", "Ru1": "8 Si at 2.52 Å and 6 Ru (4 at 2.87 and 2 at 2.90 Å)", "Ru2": "4 Si at 2.46 Å, 4 W at 2.76 Å and 5 Ru (4 at 2.87 and 1 at 2.90 Å)", "Si": "8 Ru (4 at 2.46 and 4 at 2.52 Å) and 4 Si at 2.87 Å"}, "shortest_distances_of_other_pairs_Å": {"W–Si": 3.27}, "lowest_mixture_of_other_formulas": [{"formula": "WRu5Si4", "space_group": "P4/mmm", "share_of_atoms": 0.556, "formation_energy_eV_per_atom": -0.543, "structure_is_from": "Alexandria"}, {"formula": "Ru2WSi", "space_group": "P4/mmm", "share_of_atoms": 0.444, "formation_energy_eV_per_atom": -0.365, "structure_is_from": "Alexandria"}], "energy_above_that_mixture_meV_per_atom": -5}, "structure": {"cell": {"a": 2.866, "c": 9.55}, "sites": [["W", "1a", 0, 0, 0], ["Ru", "1d", 0.5, 0.5, 0.5], ["Ru", "2h", 0.5, 0.5, 0.1966], ["Si", "2g", 0, 0, 0.3426]], "relaxed_in": "r²SCAN", "before_relaxation": {"source": "a calculated one from the Alexandria database", "space_group": "P4/mmm", "cell": {"a": 2.888, "c": 9.631}, "sites": [["W", "1a", 0, 0, 0], ["Ru", "1d", 0.5, 0.5, 0.5], ["Ru", "2h", 0.5, 0.5, 0.1968], ["Si", "2g", 0, 0, 0.3423]]}}, "notes_on_the_results": {"notes": ["The relaxed crystal is itself among the listed phases, one from Alexandria.", "No lower state came from starting with parallel or opposed spins."]}, "run_times": {"relaxation_and_ground_state": ["The learned potential PET-MAD, first guess at the structure, which DFT may not use (6 atoms): 27 s on 4 vCPUs (AMD EPYC).", "r²SCAN single point, 11 runs: from 4 s (6 atoms, 1,152 k-points) to 19 s (12 atoms, 196 k-points, spin-polarised, light settings) on 4 vCPUs, summing to 1.9 min.", "r²SCAN relaxation (6 atoms, 486 k-points, 5 steps): 5 s on 4 vCPUs (AMD EPYC 9R45).", "r²SCAN single point with band energies (6 atoms, 588 k-points, bands at 256 k-points): 7 s on 4 vCPUs (AMD EPYC 9R45).", "r²SCAN single point with density of states (6 atoms, 294 k-points, 2,352-point k-mesh for the density of states): 14 s on 4 vCPUs (Intel Xeon Platinum 8375C).", "r²SCAN+SOC single point with density of states (6 atoms, 294 k-points, 2,352-point k-mesh for the density of states): 52 s on 4 vCPUs (Intel Xeon Platinum 8259CL).", "Together these used 15 vCPU-minutes."]}}